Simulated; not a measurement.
{"formula": "PbYF5", "space_group": "C2/c", "property": "refractive index and optical absorption", "method": {"name": "r²SCAN by independent particles, moved to HSE06's gap, without excitons, local fields, phonons or spin–orbit coupling", "program": "dft", "known_error": "In our tests on 54 crystals with direct gaps over 1.2 eV, it missed the refractive index measured below the gap by 3% on average, while Abbe numbers were about a quarter too high, and absorption near the edge was often only half the measured."}, "notes": ["If p, d or f levels of Pb form a band edge, spin–orbit coupling mixes them, which can shrink the spread between polarisations.", "The onsets share the error of HSE06's gap. In our tests on ten halides of Tl or Pb, HSE06 without spin–orbit coupling missed the measured gap by 0.3 eV on average, either way.", "In our tests on five halides of Tl or Pb, HSE06's gap with the coupling was 0.4 to 1.0 eV narrower than the measured one.", "Coordinates of k are in the reciprocal axes of the conventional cell.", "The remaining notes are on the crystal's structure and ground state.", "The gap of a halide in r²SCAN is typically 25 to 35% too narrow, by our tests.", "With spin–orbit coupling a gap in r²SCAN is usually too narrow, so it needn't be nearer the real one than the gap without."], "caution": "Some of these results are doubtful; see the notes after them.", "structure": {"cell": {"a": 4.306, "b": 15.825, "c": 5.759, "beta": 93.11}, "sites": [["Pb", "4e", 0, 0.1767, 0.25], ["Y", "4e", 0, 0.4249, 0.25], ["F", "4e", 0, 0.8781, 0.25], ["F", "8f", 0.0087, 0.3108, 0.0049], ["F", "8f", 0.2313, 0.4626, 0.5989]], "relaxed_in": "r²SCAN", "starting_structure": "a calculated one from the Alexandria database"}, "values": {"refractive_index_at_long_wavelengths": 1.7, "electronic_permittivity": 2.89, "refractive_index_at_589_nm": 1.72, "refractive_index_at_589_nm_by_polarisation": {"at 39° from a": 1.71, "along b": 1.72, "at 42° from c": 1.72}, "birefringence_at_long_wavelengths": 0.018, "birefringence_at_589_nm": 0.018, "abbe_number": 52, "onset_of_direct_absorption_at_1_per_μm_eV": 6.77, "onset_above_band_gap_eV": 0.21, "onset_of_direct_absorption_at_10_per_μm_eV": 6.98, "direct_absorption_at_589_nm_per_μm": 0, "efficiency_of_an_ideal_solar_cell_0.5_μm_thick_by_direct_absorption_percent": 0.0}, "ground_state": {"method": "r²SCAN", "program": "dft", "energy_above_hull_meV_per_atom": 20, "magnetic_order": "none"}, "notes_on_the_results": {"notes": ["Every transition is moved up by 0.94 eV, which makes the least direct gap 6.77 eV, as in HSE06. The band gap in HSE06 is 6.57 eV, and without phonons nothing is absorbed between the two.", "The transition across r²SCAN's least direct gap, at a point near k = (0.04, 1, 0.34), is allowed: its Kane energy 2|p|²/m is 1.89 eV, as a mean over polarisations.", "Some polarisation reaches 1 per μm at 6.77 eV, and at 7.10 eV all of them do, a spread of 0.32 eV. The first polarisation lies perpendicular to the ab plane and the last perpendicular to the bc plane, 84° apart.", "Up to 14 eV, the mean ε₂, smoothed by 0.1 eV, has peaks of 3.0 at 7.4 eV, 3.8 at 8.9 eV, 3.8 at 9.6 eV and 3.2 at 13.1 eV.", "Spin–orbit coupling, which is left out, narrows the least direct gap by 0.50 eV, and may move the onsets by as much."]}, "run_times": {"this_property": ["HSE06 single point with band energies (14 atoms, 36 k-points, bands at 8 k-points): 24 s on 16 vCPUs (AMD EPYC).", "r²SCAN single point with independent-particle optics (14 atoms, 108 k-points, 116 bands, k·p interpolation between the k-points): 1.7 min on 4 vCPUs (Intel Xeon).", "r²SCAN single point with independent-particle optics (14 atoms, 108 k-points, 1 k-point for the optics, 40 empty bands): 39 s on 4 vCPUs (Intel Xeon).", "Together these used 16 vCPU-minutes."]}}